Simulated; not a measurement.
{"formula": "Pb2CdTeO6", "space_group": "C2/c", "property": "spin–orbit splittings at the band edges", "method": {"name": "r²SCAN with spin–orbit coupling", "program": "dft", "known_error": "In our tests on 11 semiconductors with no atom heavier than tellurium, r²SCAN's split-off energies were typically 5% under the measured ones (in Carrier and Wei, arXiv:cond-mat/0403409), while its gaps are usually too narrow, and its spin splittings have had only one test against measurement (Sakano et al., arXiv:1205.3005)."}, "notes": ["The bands, and so the gap, were made self-consistent with spin–orbit coupling, with no atom moved.", "The crystal has an inversion, which with time reversal keeps every level twofold, so no band's spins are split.", "Coordinates of k are in the reciprocal axes of the conventional cell.", "The remaining notes are on the crystal's structure and ground state.", "The gap of an oxide of Zn, Cd, In or tetravalent Sn in r²SCAN is often half the real one."], "structure": {"cell": {"a": 10.112, "b": 5.728, "c": 10.21, "beta": 107.28}, "sites": [["Pb", "8f", 0.1294, 0.2304, 0.6219], ["Cd", "4e", 0, 0.2552, 0.25], ["Te", "4c", 0.25, 0.25, 0], ["O", "8f", 0.0992, 0.1992, 0.0785], ["O", "8f", 0.1553, 0.05, 0.8493], ["O", "8f", 0.1642, 0.4733, 0.3998]], "relaxed_in": "r²SCAN", "starting_structure": "a calculated one from the Open Quantum Materials Database"}, "values": {"r²SCAN_gap_without_the_coupling_eV": 2.47, "r²SCAN_gap_with_the_coupling_eV": 2.45, "valence_top_at": "near k = (0.44, 0.52, −0.35)", "conduction_bottom_at": "Γ", "valence_spin_splitting_meV": 0, "valence_spin_splitting_coefficient_α_eV_Å": 0, "conduction_spin_splitting_meV": 0, "conduction_spin_splitting_coefficient_α_eV_Å": 0}, "ground_state": {"method": "r²SCAN", "program": "dft", "energy_above_hull_meV_per_atom": 5, "magnetic_order": "none"}, "notes_on_the_results": {"notes": ["Without the coupling, neither edge is a threefold level that lies clear of the other bands, so no split-off energy is given."]}, "run_times": {"this_property": ["r²SCAN+SOC single point with band energies (20 atoms, 32 k-points, with a search for the band edges over many further k-points): 21 s on 16 vCPUs (AMD EPYC)."]}}